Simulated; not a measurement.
{"formula": "BaZn3Sn4O12", "space_group": "Im-3", "property": "band gap under pressure", "method": {"name": "r²SCAN, from cells of slightly less and more volume with the shape and atoms relaxed, at 0 K", "program": "dft", "known_error": "In our tests of r²SCAN on nine mostly stiff crystals without moments, the gap's dE/d ln V was on average 1.0 eV from the measured one and its dE/dP 7 meV per GPa, though a soft crystal's error per GPa can be many times that."}, "notes": ["The slopes leave out spin–orbit coupling, which can change them.", "The remaining notes are on the crystal's structure and ground state.", "The gap of an oxide of Zn, Cd, In or tetravalent Sn in r²SCAN is often half the real one."], "values": {"gap_slope_with_pressure_meV_per_GPa": 40.7, "gap_slope_with_log_volume_eV": -7.68, "least_direct_gap_slope_with_log_volume_eV": -7.61, "hydrostatic_bulk_modulus_GPa": 189}, "structure": {"cell": {"a": 7.794}, "sites": [["Ba", "2a", 0, 0, 0], ["Zn", "6b", 0, 0.5, 0.5], ["Sn", "8c", 0.25, 0.25, 0.25], ["O", "24g", 0, 0.1814, 0.3104]], "relaxed_in": "r²SCAN", "starting_structure": "a calculated one from the Alexandria database"}, "ground_state": {"method": "r²SCAN", "program": "dft", "energy_above_hull_meV_per_atom": 79, "band_gap_eV": 1.87, "band_gap_with_spin_orbit_eV": 1.88, "magnetic_order": "none"}, "notes_on_the_results": {"notes": ["With 2% less and more volume (steps of 0.02 in ln V), and the shape and atoms relaxed, the pressure changes by +3.95 and −3.60 GPa, which is a bulk modulus of 189 GPa.", "The r²SCAN gap changes by +155 meV when squeezed and by −152 meV when stretched, so dE/d ln V is −7.68 eV and dE/dP is 40.7 meV per GPa.", "The least direct gap changes by +154 meV when squeezed and by −151 meV when stretched, so its dE/d ln V is −7.61 eV and its dE/dP is 40.4 meV per GPa."]}, "run_times": {"this_property": ["r²SCAN relaxation in a fixed cell, 3 runs (20 atoms, 6×6×6 k-mesh): from 7 s (1 step) to 11 s (3 steps) on 16 vCPUs (AMD EPYC), summing to 27 s.", "r²SCAN single point with band energies, 3 runs (20 atoms, bands at 27 k-points): from 14 s (4×4×4 k-mesh) to 14 s (32 k-points) on 4 vCPUs (Intel Xeon), summing to 42 s.", "Together these used 10 vCPU-minutes."]}}